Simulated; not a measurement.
{"formula": "Y2Pt6CuB", "space_group": "R-3m", "property": "orbital make-up of the electronic states", "method": {"name": "r²SCAN, with Löwdin's projections of the states", "program": "our DFT code", "known_error": "In our tests on 61 crystals, our DFT code and VASP agreed within 0.05 eV on a centre and 1 point on a share nine times in ten, but another choice of orbitals often changes a share by 10 to 60% of itself, and typically moves a centre by 0.1 eV, or by 0.3 for an early metal's d and 0.7 for a metal's p."}, "notes": ["Our DFT code projects the states on free atoms' orbitals, made orthogonal by Löwdin's method, and our own script averages over energy, so counts and shares are approximate.", "A shell's centre is the mean energy of the middle 80% of its filled states, over all its element's atoms, and its marks are the means around their 10% and 90% points. Its count includes its share of the bonds, so a formally empty shell has one too.", "Energies are from the Fermi level, and states are counted down to −12 eV, or −17 for Y 4d and B 2p. A shell may have gaps between its marks, so its centre is a mean and needn't be a level. Weight in a distant band can pull a mark far out, and the centre too.", "Densities of states are of both spins, and are converged to about 5%, except beside narrow peaks and in dips. Those at the Fermi level are averaged over about 0.1 eV, so beside a steep edge they take in its tail.", "The rest of the states lies in shells that aren't named, such as most elements' outer s, or in no orbital, as between the atoms. Most metals' empty p shells aren't projected on, so their neighbours' counts and shares take in part of that weight.", "The d shell of Y is wide enough to take in part of the neighbours' states, so its weight in the filled states and at the Fermi level can be too high.", "These states are calculated without spin–orbit coupling, which would split Pt 5d."], "structure": {"cell": {"a": 5.518, "c": 19.79}, "sites": [["Y", "6c", 0, 0, 0.2928], ["Pt", "18h", 0.163, 0.837, 0.0998], ["Cu", "3a", 0, 0, 0], ["B", "3b", 0, 0, 0.5]], "relaxed_in": "r²SCAN", "starting_structure": "a calculated one from the Alexandria database"}, "values": {"filled_shells": {"Y 4d": {"electrons_per_atom": 1.9, "centre_eV": -3.1, "lower_mark_eV": -5.4, "upper_mark_eV": -0.7}, "Pt 5d": {"electrons_per_atom": 9.0, "centre_eV": -3.33, "lower_mark_eV": -5.6, "upper_mark_eV": -1.4}, "Cu 3d": {"electrons_per_atom": 9.7, "centre_eV": -2.62, "lower_mark_eV": -4.3, "upper_mark_eV": -1.2}, "B 2p": {"electrons_per_atom": 2.6, "centre_eV": -5.25, "lower_mark_eV": -7.6, "upper_mark_eV": -0.9}}, "states_at_the_fermi_level_per_eV_per_atom": 0.39, "mean_states_per_eV_per_atom_in_ranges_from_the_fermi_level": {"−1.5 to 0 eV": 0.61, "−0.3 to 0 eV": 0.42, "0 to 0.3 eV": 0.39, "0 to 1.5 eV": 0.27}, "shares_at_the_fermi_level_percent": {"Pt 5d": 38, "Y 4d": 20, "B 2p": 7, "Cu 3d": 3, "the rest": 31}, "states_at_the_fermi_level_per_eV_per_atom_of_its_element": {"Y 4d": 0.39, "Pt 5d": 0.24, "Cu 3d": 0.13, "B 2p": 0.28}}, "ground_state": {"method": "r²SCAN", "program": "our DFT code", "energy_above_hull_meV_per_atom": 72, "magnetic_order": "none"}, "notes_on_the_results": {"notes": ["Within 1.5 eV of the Fermi level the density of states, per eV and atom and averaged over about 0.1 eV, is highest (2.08) at the lower end of that range. Within 1.5 eV of the Fermi level it is lowest (0.13) at +0.70 eV."]}, "run_times": {"this_property": ["Our DFT code, r²SCAN single point with density of states (10 atoms, 8×8×8 k-mesh, 14×14×14 k-mesh for the density of states): 29 s on 16 vCPUs (AMD EPYC)."]}}